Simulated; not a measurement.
{"formula": "CaIrPtGa2", "space_group": "P4/nmm", "property": "orbital make-up of the electronic states", "method": {"name": "r²SCAN, with Löwdin's projections of the states", "program": "our DFT code", "known_error": "In our tests on 61 crystals, our DFT code and VASP agreed within 0.05 eV on a centre and 1 point on a share nine times in ten, but another choice of orbitals often changes a share by 10 to 60% of itself, and typically moves a centre by 0.1 eV, or by 0.3 for an early metal's d and 0.7 for a metal's p."}, "notes": ["Our DFT code projects the states on free atoms' orbitals, made orthogonal by Löwdin's method, and our own script averages over energy, so counts and shares are approximate.", "A shell's centre is the mean energy of the middle 80% of its filled states, over all its element's atoms, and its marks are the means around their 10% and 90% points. Its count includes its share of the bonds, so a formally empty shell has one too.", "Energies are from the Fermi level, and states are counted down to −12 eV, or −17 for Ga 4s and Ga 4p. A shell may have gaps between its marks, so its centre is a mean and needn't be a level. Weight in a distant band can pull a mark far out, and the centre too.", "Densities of states are of both spins, and are converged to about 5%, except beside narrow peaks and in dips. Those at the Fermi level are averaged over about 0.1 eV, so beside a steep edge they take in its tail.", "The rest of the states lies in shells that aren't named, such as most elements' outer s, or in no orbital, as between the atoms. Most metals' empty p shells aren't projected on, so their neighbours' counts and shares take in part of that weight.", "The empty d shell of Ca is projected on for the shares, and not for the counts.", "The d shell of Ca is wide enough to take in part of the neighbours' states, so its weight at the Fermi level can be too high.", "These states are calculated without spin–orbit coupling, which would split Ir 5d and Pt 5d."], "values": {"filled_shells": {"Ir 5d": {"electrons_per_atom": 8.2, "centre_eV": -2.42, "lower_mark_eV": -4.6, "upper_mark_eV": -0.9}, "Pt 5d": {"electrons_per_atom": 9.1, "centre_eV": -3.69, "lower_mark_eV": -5.2, "upper_mark_eV": -2.3}, "Ga 4s": {"electrons_per_atom": 1.3, "centre_eV": -6.94, "lower_mark_eV": -9.2, "upper_mark_eV": -1.8}, "Ga 4p": {"electrons_per_atom": 2.3, "centre_eV": -3.49, "lower_mark_eV": -6.7, "upper_mark_eV": -0.6}}, "states_at_the_fermi_level_per_eV_per_atom": 0.37, "mean_states_per_eV_per_atom_in_ranges_from_the_fermi_level": {"−1.5 to 0 eV": 0.54, "−0.3 to 0 eV": 0.37, "0 to 0.3 eV": 0.36, "0 to 1.5 eV": 0.36}, "shares_at_the_fermi_level_percent": {"Ga 4p": 40, "Ir 5d": 17, "Ca 3d": 13, "Pt 5d": 12, "Ga 4s": 7, "the rest": 10}, "states_at_the_fermi_level_per_eV_per_atom_of_its_element": {"Ca 3d": 0.24, "Ir 5d": 0.32, "Pt 5d": 0.23, "Ga 4s": 0.069, "Ga 4p": 0.37}}, "structure": {"origin_choice": 2, "cell": {"a": 4.274, "c": 10.128}, "sites": [["Ca", "2c", 0.25, 0.25, 0.2329], ["Ir", "2a", 0.75, 0.25, 0], ["Pt", "2c", 0.25, 0.25, 0.6313], ["Ga", "2b", 0.75, 0.25, 0.5], ["Ga", "2c", 0.25, 0.25, 0.877]], "relaxed_in": "r²SCAN", "starting_structure": "a calculated one from the Open Quantum Materials Database"}, "ground_state": {"method": "r²SCAN", "program": "our DFT code", "energy_above_hull_meV_per_atom": 0, "magnetic_order": "none"}, "notes_on_the_results": {"notes": ["Within 1.5 eV of the Fermi level the density of states, per eV and atom and averaged over about 0.1 eV, is highest (0.98) at the lower end of that range. Within 1.5 eV of the Fermi level it is lowest (0.32) at +1.45 eV."]}, "run_times": {"this_property": ["Our DFT code, r²SCAN single point with density of states, 2 runs (10 atoms, 256 k-points, 1,575-point k-mesh for the density of states): 17 s each on 16 vCPUs (AMD EPYC).", "Of these, the runs added for the analysis of the shells (methods run: r²SCAN) used 4.5 vCPU-minutes.", "Of these, the runs added for the analysis of the Fermi level (methods run: r²SCAN) used 4.5 vCPU-minutes.", "A calculation may also rest on runs that weren't added for it."]}}